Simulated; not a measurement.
{"series": "Ti(CH3C(CH3)O)* → Ti* + CH3C(CH3)O*, on the clean faces of conductors", "what_changes": "the face", "about": "These values are gathered from the members' own records, and the series may have further members that aren't given here. A pair of members is compared in the methods that have both. The methods disagree on it if two put it in opposite orders, each by more than any stated margin, and it's otherwise too close to tell if one is within that margin. Signs are counted likewise. A percentage is null where the mean size is within the margin. Agreement between methods doesn't show that they're right.", "quantities": [{"quantity": "the reaction's energy, in eV", "methods_and_checks": ["Plane-wave PAW DFT. rev-vdW-DF2 made the structures and vibrations, from starts that learned potentials proposed, and r²SCAN+rVV10, optB88-vdW and RPBE are single points on those structures. optB88-vdW is close kin to rev-vdW-DF2, so their agreement shows little, and RPBE has no dispersion, so it binds large fragments too weakly. A star marks what is adsorbed. Each fragment is alone in its cell on a clean face, where a film that grows is crowded and rough. Energies are electronic, with no zero-point energy unless they say so. Against 9 binding energies of H, O and small molecules on Ru, Rh and Ir, derived from measurements, the mean absolute error was 0.33 eV (29% of the mean size) in rev-vdW-DF2, 0.49 (43%) in r²SCAN+rVV10, 0.33 (29%) in optB88-vdW and 0.29 (25%) in RPBE. In rev-vdW-DF2, all of them were too strong. RPBE's error is mostly that of NH₃ and two alkanes, which it binds too weakly or not at all. In rev-vdW-DF2, 7 differences between them of over 0.2 eV (0.61 on average) were 25% off, and 100% had the right sign. So rev-vdW-DF2 missed our pass mark (0.2 eV and 25%, with differences under 50% off and 85% right in sign). Trends between faces are barely tested. No measured case had a halogen, a precursor or a large ligand, or was on Mo or a compound. In all 26 whole reactions that were checked against tabulated enthalpies (of metal halides, carbonyls and RuO₄), all four methods put the way from the gaseous precursor to the film too far uphill, by a mean 1.6 to 1.9 eV a molecule (47% to 57% of the mean size). Their spread doesn't show this error, and how it's shared among the steps is unknown."], "members": [{"member": "Al₃Ti(110)", "note": "Ti(CH3C(CH3)O)* has a moment in r²SCAN+rVV10 that differs from rev-vdW-DF2's by over 2 μB, so that energy may include the slab's own magnetism.", "rev-vdW-DF2": 1.09, "r²SCAN+rVV10": 1.16, "optB88-vdW": 0.99, "RPBE": 1.17}, {"member": "C49-TiSi₂(021)", "note": "CH3C(CH3)O* moves an atom of the slab by 0.86 Å, so it doesn't simply lie on the face as that was cut.", "rev-vdW-DF2": 0.7, "r²SCAN+rVV10": 0.75, "optB88-vdW": 0.69, "RPBE": 0.95}, {"member": "C54-TiSi₂(111)", "rev-vdW-DF2": 0.83, "r²SCAN+rVV10": 0.79, "optB88-vdW": 0.82, "RPBE": 1.1}, {"member": "C54-TiSi₂(131)", "rev-vdW-DF2": 0.66, "r²SCAN+rVV10": 0.79, "optB88-vdW": 0.67, "RPBE": 0.94}, {"member": "TiN(100)", "rev-vdW-DF2": 1.55, "r²SCAN+rVV10": 1.61, "optB88-vdW": 1.49, "RPBE": 1.83}, {"member": "Ti₅Si₃(0001)", "note": "Ti(CH3C(CH3)O)* has no spin in r²SCAN+rVV10, which would make the slab a stronger magnet. Its energy includes rev-vdW-DF2's change with spin less the clean slab's, of -0.08 eV. Ti* has no spin in r²SCAN+rVV10, which would make the slab a stronger magnet. Its energy includes rev-vdW-DF2's change with spin less the clean slab's, of -0.09 eV. CH3C(CH3)O* has no spin in r²SCAN+rVV10, which would make the slab a stronger magnet. Its energy includes rev-vdW-DF2's change with spin less the clean slab's, of -0.03 eV. CH3C(CH3)O* had the program's warning on its electronic state: unconfirmed state.", "rev-vdW-DF2": 0.06, "r²SCAN+rVV10": 0.1, "optB88-vdW": 0.02, "RPBE": -0.08}, {"member": "γ-TiAl(110)", "note": "Ti(CH3C(CH3)O)* has a moment, but r²SCAN+rVV10 would make the whole slab a magnet. So that method ran without spin, and its energy includes rev-vdW-DF2's change with spin, of -0.00 eV. Ti(CH3C(CH3)O)* has a moment in RPBE that differs from rev-vdW-DF2's by over 2 μB, so that energy may include the slab's own magnetism. Ti* has a moment, but r²SCAN+rVV10 would make the whole slab a magnet. So that method ran without spin, and its energy includes rev-vdW-DF2's change with spin, of -0.03 eV.", "rev-vdW-DF2": 0.77, "r²SCAN+rVV10": 0.94, "optB88-vdW": 0.67, "RPBE": 1.03}], "agreement": {"margin": 0.05, "all methods but RPBE": {"on_each_member's_sign": {"agree": 6, "disagree": 0, "too_close_to_tell": 1}, "on_each_pair's_order": {"agree": 15, "disagree": 1, "too_close_to_tell": 5}}, "all methods": {"on_each_member's_sign": {"agree": 6, "disagree": 1}, "on_each_pair's_order": {"agree": 15, "disagree": 1, "too_close_to_tell": 5}}, "r²SCAN+rVV10 against rev-vdW-DF2": {"on_each_member's_sign": {"agree": 7, "disagree": 0}, "on_each_pair's_order": {"agree": 17, "disagree": 1, "too_close_to_tell": 3}, "mean_difference": 0.0686, "mean_absolute_difference_as_percent_of_the_mean_size": 9.9, "mean_absolute_difference_in_changes_between_members_as_percent_of_their_mean_size": 15.2}, "optB88-vdW against rev-vdW-DF2": {"on_each_member's_sign": {"agree": 6, "disagree": 0, "too_close_to_tell": 1}, "on_each_pair's_order": {"agree": 18, "disagree": 0, "too_close_to_tell": 3}, "mean_difference": -0.0443, "mean_absolute_difference_as_percent_of_the_mean_size": 5.8, "mean_absolute_difference_in_changes_between_members_as_percent_of_their_mean_size": 10.3}, "RPBE against rev-vdW-DF2": {"on_each_member's_sign": {"agree": 6, "disagree": 1}, "on_each_pair's_order": {"agree": 20, "disagree": 0, "too_close_to_tell": 1}, "mean_difference": 0.183, "mean_absolute_difference_as_percent_of_the_mean_size": 27.6, "mean_absolute_difference_in_changes_between_members_as_percent_of_their_mean_size": 30.8}}}, {"quantity": "the barrier, as the rise from the reactants to the highest of them, the top and the products, in eV", "methods_and_checks": ["Plane-wave PAW DFT. rev-vdW-DF2 made the structures and vibrations, from starts that learned potentials proposed, and r²SCAN+rVV10, optB88-vdW and RPBE are single points on those structures. optB88-vdW is close kin to rev-vdW-DF2, so their agreement shows little, and RPBE has no dispersion, so it binds large fragments too weakly. A star marks what is adsorbed. Each fragment is alone in its cell on a clean face, where a film that grows is crowded and rough. Energies are electronic, with no zero-point energy unless they say so. Against 15 barriers of small molecules on Ru, Rh, Ir and NiAl, derived from measurements (three are those of functionals that match molecular beams, one of them RPBE), the mean absolute error was 0.41 eV (46% of the mean size) in rev-vdW-DF2, 0.50 (55%) in r²SCAN+rVV10, 0.35 (39%) in optB88-vdW and 0.16 (18%) in RPBE. On average rev-vdW-DF2 put the 7 from the gas 0.56 eV (77%) too low, the 5 splittings on the surface 0.29 eV (31%) too low and the 3 recombinations 0.28 eV (22%) too high. In rev-vdW-DF2, 29 differences between them of over 0.2 eV (0.87 on average) were 58% off, and 86% had the right sign. So rev-vdW-DF2 missed our pass mark (0.2 eV and 25%, with differences under 50% off and 85% right in sign). RPBE met it. Trends between faces are barely tested. No measured case had a halogen, a precursor or a large ligand, or was on Mo or a silicide. In all 26 whole reactions that were checked against tabulated enthalpies (of metal halides, carbonyls and RuO₄), all four methods put the way from the gaseous precursor to the film too far uphill, by a mean 1.6 to 1.9 eV a molecule (47% to 57% of the mean size). Their spread doesn't show this error, and how it's shared among the steps is unknown."], "members": [{"member": "Al₃Ti(110)", "note": "Ti(CH3C(CH3)O)* has a moment in r²SCAN+rVV10 that differs from rev-vdW-DF2's by over 2 μB, so that energy may include the slab's own magnetism.", "rev-vdW-DF2": 1.48, "r²SCAN+rVV10": 1.54, "optB88-vdW": 1.39, "RPBE": 1.55}, {"member": "C49-TiSi₂(021)", "note": "CH3C(CH3)O* moves an atom of the slab by 0.86 Å, so it doesn't simply lie on the face as that was cut. On a rigid slab the saddle has no imaginary mode, so its lowest one is left out of the rates.", "rev-vdW-DF2": 1.3, "r²SCAN+rVV10": 1.32, "optB88-vdW": 1.31, "RPBE": 1.3}, {"member": "C54-TiSi₂(111)", "rev-vdW-DF2": 1.49, "r²SCAN+rVV10": 1.58, "optB88-vdW": 1.5, "RPBE": 1.6}, {"member": "C54-TiSi₂(131)", "rev-vdW-DF2": 1.31, "r²SCAN+rVV10": 1.51, "optB88-vdW": 1.33, "RPBE": 1.53}, {"member": "TiN(100)", "rev-vdW-DF2": 1.78, "r²SCAN+rVV10": 2.0, "optB88-vdW": 1.77, "RPBE": 1.91}, {"member": "Ti₅Si₃(0001)", "note": "Ti(CH3C(CH3)O)* has no spin in r²SCAN+rVV10, which would make the slab a stronger magnet. Its energy includes rev-vdW-DF2's change with spin less the clean slab's, of -0.08 eV. Ti* has no spin in r²SCAN+rVV10, which would make the slab a stronger magnet. Its energy includes rev-vdW-DF2's change with spin less the clean slab's, of -0.09 eV. CH3C(CH3)O* has no spin in r²SCAN+rVV10, which would make the slab a stronger magnet. Its energy includes rev-vdW-DF2's change with spin less the clean slab's, of -0.03 eV. CH3C(CH3)O* had the program's warning on its electronic state: unconfirmed state. The top has no spin in r²SCAN+rVV10, which would make the slab a stronger magnet. Its energy includes rev-vdW-DF2's change with spin less the clean slab's, of -0.05 eV.", "rev-vdW-DF2": 0.53, "r²SCAN+rVV10": 0.59, "optB88-vdW": 0.56, "RPBE": 0.63}, {"member": "γ-TiAl(110)", "note": "Ti(CH3C(CH3)O)* has a moment, but r²SCAN+rVV10 would make the whole slab a magnet. So that method ran without spin, and its energy includes rev-vdW-DF2's change with spin, of -0.00 eV. Ti(CH3C(CH3)O)* has a moment in RPBE that differs from rev-vdW-DF2's by over 2 μB, so that energy may include the slab's own magnetism. Ti* has a moment, but r²SCAN+rVV10 would make the whole slab a magnet. So that method ran without spin, and its energy includes rev-vdW-DF2's change with spin, of -0.03 eV. The top has a moment, but r²SCAN+rVV10 would make the whole slab a magnet. So that method ran without spin, and its energy includes rev-vdW-DF2's change with spin, of -0.05 eV. The top has a moment in RPBE that differs from rev-vdW-DF2's by over 2 μB, so that energy may include the slab's own magnetism.", "rev-vdW-DF2": 1.69, "r²SCAN+rVV10": 1.91, "optB88-vdW": 1.59, "RPBE": 1.63}], "agreement": {"margin": 0.05, "all methods but RPBE": {"on_each_member's_sign": {"agree": 7, "disagree": 0}, "on_each_pair's_order": {"agree": 18, "disagree": 0, "too_close_to_tell": 3}}, "all methods": {"on_each_member's_sign": {"agree": 7, "disagree": 0}, "on_each_pair's_order": {"agree": 17, "disagree": 0, "too_close_to_tell": 4}}, "r²SCAN+rVV10 against rev-vdW-DF2": {"on_each_member's_sign": {"agree": 7, "disagree": 0}, "on_each_pair's_order": {"agree": 18, "disagree": 0, "too_close_to_tell": 3}, "mean_difference": 0.124, "mean_absolute_difference_as_percent_of_the_mean_size": 9.1, "mean_absolute_difference_in_changes_between_members_as_percent_of_their_mean_size": 22.5}, "optB88-vdW against rev-vdW-DF2": {"on_each_member's_sign": {"agree": 7, "disagree": 0}, "on_each_pair's_order": {"agree": 19, "disagree": 0, "too_close_to_tell": 2}, "mean_difference": -0.0186, "mean_absolute_difference_as_percent_of_the_mean_size": 2.8, "mean_absolute_difference_in_changes_between_members_as_percent_of_their_mean_size": 13.4}, "RPBE against rev-vdW-DF2": {"on_each_member's_sign": {"agree": 7, "disagree": 0}, "on_each_pair's_order": {"agree": 17, "disagree": 0, "too_close_to_tell": 4}, "mean_difference": 0.0814, "mean_absolute_difference_as_percent_of_the_mean_size": 7.2, "mean_absolute_difference_in_changes_between_members_as_percent_of_their_mean_size": 24.2}}}]}